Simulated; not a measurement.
{"formula": "NdCuIn", "space_group": "P-62m", "property": "optical response and colour of a metal", "method": {"name": "r²SCAN", "program": "our DFT code", "known_error": "In our tests on 21 metals, its reflectance near 633 nm missed the measured one by 4 percentage points in the median, but by 19 to 28 in copper, TiN and AuAl₂, and in an earlier test by 38 in VN."}, "notes": ["The spectrum is that of independent particles, without local fields or spin–orbit coupling. The free electrons' damping isn't calculated, but taken as 0.1 eV. The transitions between bands are smeared by 0.1 eV, and their lifetimes, which would smooth peaks and dips, are left out.", "A reflectance is a flat surface's at normal incidence, and the colour is that of its mirror reflection in daylight. They and ε are means over polarisations. The film is free-standing and has that mean ε, and the sunlight is AM1.5G. The sphere is far smaller than the wavelength, and a value for a range is a mean over photon energy. The dip is the lowest clear local minimum from 390 to 750 nm, and its place is only rough.", "r²SCAN puts the filled d bands of Cu too high, so any transitions from them begin too low, in a true metal by some tenths of an eV. The 4f electrons of Nd are held in the core, so every transition from or to them is missing.", "The lowest plasmon is taken as the first energy at which ε₁ rises through zero with an ε₂ under 2, or under 5 if that zero is sharp. The strongest peak of energy loss can lie far higher. Over 8 eV ε₁ often grazes zero, so the plasmon can be many eV wide, and another zero could have counted. Its energy hasn't been tested against measurement.", "The remaining notes are on the crystal's structure and ground state.", "Nd is calculated as trivalent, with its 4f electrons held in the core, so their moment and levels are left out. Its PAW file is pslibrary's, regenerated with an added f projector that was set by agreement with VASP."], "values": {"unscreened_plasma_energy_of_free_electrons_eV": 3.08, "least_unscreened_plasma_energy_over_polarisations_eV": 2.4, "polarisation_of_plasmon_and_onset": "along c", "lowest_plasmon_eV": 12.59, "interband_onset_eV": null, "reflectance_percent": {"450 nm": 47, "550 nm": 55, "633 nm": 50, "650 nm": 51}, "permittivity_at_633_nm": {"ε1": 3.8, "ε2": 19}, "dip_in_reflectance": {"wavelength_nm": 440, "reflectance_percent": 46}, "interband_ε2": {"0.5 eV": 50, "0.75 eV": 34, "1 eV": 33, "1.25 eV": 31, "1.5 eV": 25, "2 eV": 20, "3 eV": 17, "5 eV": 7.2}, "colour_CIELAB": {"L*": 78, "a*": -4, "b*": 6, "C*": 7}, "sunlight_absorbed_by_an_opaque_piece_percent": 44, "daylight_through_a_10_nm_film_percent": 22, "width_of_hyperbolic_range_eV": 0.0, "absorption_of_a_small_sphere_in_water_um2_per_um3": {"400 to 700 nm": 14, "700 to 1350 nm": 5.3}, "mean_interband_ε2_from_800_to_2500_nm": 33}, "structure": {"cell": {"a": 7.509, "c": 4.133}, "sites": [["Nd", "3f", 0.4147, 0, 0], ["Cu", "1a", 0, 0, 0], ["Cu", "2d", "1/3", "2/3", 0.5], ["In", "3g", 0.7543, 0, 0.5]], "relaxed_in": "r²SCAN", "starting_structure": "a calculated one from the Materials Project"}, "ground_state": {"method": "r²SCAN", "program": "our DFT code", "energy_above_hull_meV_per_atom": 0, "magnetic_order_without_4f_moments": "none"}, "notes_on_the_results": {"notes": ["The free electrons' plasma energy is 3.08 eV (2.4 across c and 4.1 along c). The plasmon is given for light polarised along c, where the crystal conducts best. That polarisation's ε₁ first rises through zero at 1.27 eV, but with an ε₂ of 18 that is too damped to count as a plasmon. The lowest zero that is sharp, or has little loss, is the plasmon at 12.59 eV.", "For light polarised along c, the ε₂ of the transitions between bands is already over 1 at 0.3 eV, the lowest energy that is looked at, so no onset is given. A clear window, in which it stays under 1 just above the plasmon, is looked for only where the plasmon lies under 5 eV.", "The absorption of a small sphere of it in water has no strong, clear peak between 0.5 and 5 eV, but rises to 74 μm² per μm³ by 5 eV. The sphere's plasmon needs ε₁ near −3.5 and a small ε₂.", "From 0.56 eV to 1.26 eV, ε₁ is negative for one polarisation and positive for another, and that is the widest of several such stretches. But to count as hyperbolic it has to be larger in size than ε₂ in both, and no such range is 0.05 eV wide. Within that stretch it comes nearest at 0.96 eV, where ε is 19 + 37i across c and −14 + 28i along c."]}, "run_times": {"this_property": ["Our DFT code, r²SCAN single point with independent-particle optics (9 atoms, 396 k-points, 73 empty bands): 24 min on 4 vCPUs (AMD EPYC)."]}}